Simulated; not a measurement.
{"formula": "Tl2Te3", "space_group": "Cc", "property": "relaxed structure and ground state", "method": {"name": "r²SCAN+rVV10", "program": "dft", "spin_orbit_shift_from": {"band gap": "r²SCAN+rVV10+SOC", "formation energy": "r²SCAN+rVV10+SOC"}, "in_general": "The crystal is relaxed with density functional theory in a plane-wave PAW code, using r²SCAN+rVV10, with spin. That is r²SCAN, a meta-GGA functional, with the nonlocal rVV10 term for dispersion forces. DFT starts from a learned potential's guess (PET-MAD or PET-OMat) where that lies near the starting structure, and from the starting structure too where the guess goes far. A few collinear magnetic orders are tried wherever a moment survives, and the relaxation keeps the starting symmetry unless such an order lowers it. All this is at 0 K, for perfectly ordered crystals, without zero-point energy, spin–orbit coupling or a Hubbard U."}, "structure": {"cell": {"a": 12.005, "b": 6.732, "c": 10.298, "beta": 123}, "sites": [["Tl", "4a", 0, 0.0127, 0], ["Tl", "4a", 0.0747, 0.4112, 0.7403], ["Te", "4a", 0.266, 0.2326, 0.5206], ["Te", "4a", 0.2852, 0.3537, 0.1375], ["Te", "4a", 0.3308, 0.0511, 0.8013]], "relaxed_in": "r²SCAN+rVV10", "starting_structure": "a calculated one from the Materials Project", "before_relaxation": {"space_group": "Cc", "cell": {"a": 12.097, "b": 6.817, "c": 10.457, "beta": 122.33}, "sites": [["Tl", "4a", 0, 0.005, 0], ["Tl", "4a", 0.0784, 0.4161, 0.7489], ["Te", "4a", 0.2714, 0.2302, 0.5261], ["Te", "4a", 0.2907, 0.3603, 0.1401], ["Te", "4a", 0.3293, 0.0441, 0.7971]]}}, "values": {"volume_Å3_per_atom": 34.9, "density_g_per_cm3": 7.53, "formation_energy_eV_per_atom": -0.18, "cohesive_energy_eV_per_atom": 2.62, "band_gap_eV": 0.51, "least_direct_gap_eV": 0.86, "formation_energy_with_spin_orbit_eV_per_atom": -0.132, "band_gap_with_spin_orbit_eV": 0.33, "magnetic_order": "none"}, "notes_on_the_results": {"notes": ["Relaxed Tl₂Te₃: space group Cc, 10 atoms in the primitive cell, 34.90 Å³ per atom, 7.53 g/cm³", "Neighbours: Tl1 has 7 Te at 3.30 to 3.71 Å and 1 Tl at 3.56 Å [1 more Te at 4.11 Å]. Tl2 has 8 Te at 3.44 to 3.83 Å and 1 Tl at 3.56 Å [1 more Te at 4.18 Å]. Te1 has 3 Te (1 at 2.83, 1 at 2.99 and 1 at 3.36 Å, the nearest two 94° apart) and 4 Tl at 3.39 to 3.79 Å. Te2 has 2 Te at 2.99 and 3.09 Å and 6 Tl at 3.30 to 3.71 Å. Te3 has 3 Te (1 at 2.83, 1 at 3.09 and 1 at 3.36 Å) and 5 Tl at 3.44 to 3.83 Å.", "DFT ends in this structure both from the starting structure and from a learned potential's guess.", "Formation energy: −0.180 eV per atom, from hcp Tl (space group P6_3/mmc) and trigonal Te (space group P3_121).", "Magnetism: no moments survive from a start with parallel spins.", "Band gap (r²SCAN+rVV10): 0.51 eV, indirect, from a point near k = (0.42, 0, −0.56) to a point near k = (0, 0.44, 0). The least direct gap is 0.86 eV, at a point near k = (0.15, 0.54, −0.01). Here k is in the reciprocal axes of the conventional cell.", "Band gap in r²SCAN+rVV10, with spin–orbit coupling: 0.33 eV, against 0.51 eV without it. With it the least direct gap is 0.74 eV.", "In r²SCAN+rVV10 the coupling raises the formation energy by 0.048 eV per atom, to −0.132."]}, "run_times": {"this_calculation": ["r²SCAN+rVV10 single point, 3 runs (10 atoms): from 15 s (32 k-points) to 27 s (36 k-points, spin-polarised) on 4 vCPUs, summing to 60 s.", "r²SCAN+rVV10 relaxation, 4 runs (10 atoms): from 24 s (36 k-points, 7 steps) to 61 s (63 k-points, 12 steps) on 4 vCPUs, summing to 2.6 min.", "r²SCAN+rVV10 single point with band energies, 3 runs (10 atoms, 60 k-points): from 15 s (bands at 35 k-points) to 71 s (bands at 115 k-points) on 4 vCPUs, summing to 1.7 min.", "r²SCAN+rVV10 single point with band energies (10 atoms, 60 k-points, bands at 56 k-points): 23 s on 16 vCPUs (Intel Xeon).", "r²SCAN+rVV10+SOC single point with band energies (10 atoms, 32 k-points, bands at 15 k-points): 75 s on 4 vCPUs (Intel Xeon 6975P-C).", "r²SCAN+rVV10+SOC single point with band energies (10 atoms, 32 k-points, with a search for the band edges over many further k-points): 4 s on one H100 GPU.", "Together these used 33 vCPU-minutes and 4 s of an H100."]}}